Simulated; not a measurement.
{"formula": "LuFe2", "space_group": "Fd-3m", "property": "relaxed structure and ground state", "method": {"name": "r²SCANh", "program": "dft", "in_general": "The crystal is relaxed with density functional theory in a plane-wave PAW code, using r²SCANh, a hybrid of r²SCAN with a tenth of exact exchange, with spin. DFT starts from a learned potential's guess (PET-MAD or PET-OMat) where that lies near the starting structure, and from the starting structure too where the guess goes far. A few collinear magnetic orders are tried wherever a moment survives, and the relaxation keeps the starting symmetry unless such an order lowers it. All this is at 0 K, for perfectly ordered crystals, without zero-point energy, spin–orbit coupling, a Hubbard U or long-range dispersion forces. Here r²SCAN relaxes each crystal first and searches its magnetic orders. r²SCANh then relaxes it again on a coarser k-mesh, and its energy is corrected to the usual mesh by the change that r²SCAN shows between the two. That leaves an error of about 2 meV per atom in an insulator, and up to 20 in a metal. Where both functionals give a crystal no moments and a gap of over 0.15 eV, and r²SCAN shows that the coarser mesh displaces its structure, that is corrected in the same way.", "caveats": ["In a magnetic alloy or element, r²SCANh has several states of the d orbitals, and one of lower symmetry may lie below this one. In our tests in HSE06 one did in four of eight such metals, by 0.04 to 0.21 eV per atom. Opposed spins can themselves lower the symmetry and reach such a state, so the difference between the two orders may be off by as much."]}, "notes": ["In a magnetic alloy or element, r²SCANh has several states of the d orbitals, and one of lower symmetry may lie below this one. In our tests in HSE06 one did in four of eight such metals, by 0.04 to 0.21 eV per atom. Opposed spins can themselves lower the symmetry and reach such a state, so the difference between the two orders may be off by as much.", "r²SCANh began from r²SCAN's result, and ran on a coarser k-mesh. Its energy is corrected to the usual mesh by the change that r²SCAN shows between the two, which in a metal leaves it uncertain by 5 to 20 meV per atom."], "values": {"volume_Å3_per_atom": 16.35, "density_g_per_cm3": 9.7, "formation_energy_eV_per_atom": 0.017, "band_gap_eV": 0.0, "magnetic_order": "ferrimagnetic", "net_spin_moment_μB_per_formula_unit": 4.02, "largest_atomic_spin_moment_μB": 2.83}, "structure": {"origin_choice": 2, "cell": {"a": 7.321}, "sites": [["Lu", "8a", 0.125, 0.125, 0.125], ["Fe", "16d", 0.5, 0.5, 0.5]], "relaxed_in": "r²SCANh", "starting_structure": "a calculated one from the Materials Project", "before_relaxation": {"space_group": "Fd-3m", "origin_choice": 2, "cell": {"a": 7.204}, "sites": [["Lu", "8a", 0.125, 0.125, 0.125], ["Fe", "16d", 0.5, 0.5, 0.5]]}}, "notes_on_the_results": {"notes": ["Relaxed LuFe₂: space group Fd-3m, 6 atoms in the primitive cell, 16.35 Å³ per atom, 9.70 g/cm³", "Neighbours: Lu has 12 Fe at 3.04 Å and 4 Lu at 3.17 Å. Fe has 6 Fe at 2.59 Å and 6 Lu at 3.04 Å [icosahedron].", "Formation energy: 0.017 eV per atom, from hcp Lu (space group P6_3/mmc, ferromagnetic in the lowest state that our search found in r²SCANh, unlike the real metal) and ferromagnetic bcc Fe (space group Im-3m).", "Magnetism: ferrimagnetic, with a net moment of 4.02 μB per formula unit (μ₀M = 0.956 T). The moments within atomic spheres, whose radii are about 0.4 of each atom's shortest bond and so grow with it, are Lu −0.55, Fe 2.83 μB. r²SCAN searched the magnetic orders from seven collinear starts, and its best whose large Fe spins aren't parallel was then relaxed in r²SCANh too. In r²SCANh that lies 75 meV per Fe above the ferrimagnet that is given here, give or take 30 on these k-meshes. In r²SCAN itself, the best order with opposed spins lies 82 meV per Fe above parallel spins.", "r²SCAN had relaxed the crystal to 15.64 Å³ per atom.", "Band gap (r²SCANh): none, so it is a metal."]}, "run_times": {"this_calculation": ["r²SCAN single point, 2 runs (6 atoms, spin-polarised): 6 s (7×7×7 k-mesh, light settings) and 14 s (5×5×5 k-mesh) on 4 vCPUs (AMD EPYC).", "r²SCAN relaxation (6 atoms, 432 k-points, spin-polarised, 7 steps): 13 s on 4 vCPUs (AMD EPYC).", "r²SCAN relaxation, 2 runs (12 atoms, spin-polarised): 31 s (242 k-points, 7 steps) and 36 s (192 k-points, 6 steps) on 16 vCPUs (AMD EPYC).", "r²SCAN single point, 12 runs: from 3 s (6 atoms, 7×7×7 k-mesh, light settings) to 23 s (12 atoms, 256 k-points, spin-polarised, light settings) on 4 vCPUs (AMD EPYC), summing to 2.0 min.", "r²SCAN single point, 2 runs (12 atoms, 500 k-points, spin-polarised): 12 to 17 s each on 16 vCPUs (AMD EPYC).", "r²SCANh single point, 4 runs (spin-polarised): from 58 s (6 atoms, 128 k-points) to 8.6 min (12 atoms, 64 k-points) on 16 vCPUs (AMD EPYC), summing to 14 min.", "r²SCANh single point, with its SCF unconverged (12 atoms, 64 k-points, spin-polarised): 1.7 min on 16 vCPUs (AMD EPYC).", "r²SCANh relaxation, 2 runs (spin-polarised, 5 steps): 3.1 min (6 atoms, 128 k-points) and 13 min (12 atoms, 64 k-points) on 16 vCPUs (AMD EPYC).", "Together these used 9.3 vCPU-hours."]}}